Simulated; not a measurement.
{"formula": "DyRu3B2", "space_group": "P6/mmm", "property": "electric field gradients and quadrupole couplings", "method": {"name": "r²SCAN", "program": "our DFT code", "known_error": "In our tests on 74 crystals, 83 quadrupole couplings of various elements lay typically 10% from the measured ones, and within 25% four times in five, though small ones can be far off."}, "notes": ["The gradients are for atoms at rest. Vzz is the tensor's principal value of largest size. A coupling is the size of eQVzz/h, for the isotope's tabulated quadrupole moment Q (Stone, IAEA, INDC(NDS)-0833, 2021).", "In our tests on five metals of lanthanides with 4f in the core, each relaxed in both codes, our DFT code's and VASP's gradients at atoms other than the lanthanide and Pt differed by up to a quarter, and small ones and their asymmetries by more.", "Any hyperfine field from the 4f moments of Dy is left out.", "The remaining notes are on the crystal's structure and ground state.", "Dy is calculated as trivalent, with its 4f electrons held in the core, so their moment and levels are left out. Its PAW file is pslibrary's, regenerated with an added f projector that was set by agreement with VASP."], "caution": "Some of these results are doubtful; see the notes after them.", "structure": {"cell": {"a": 5.469, "c": 3.016}, "sites": [["Dy", "1a", 0, 0, 0], ["Ru", "3g", 0.5, 0, 0.5], ["B", "2c", "1/3", "2/3", 0]], "relaxed_in": "r²SCAN", "starting_structure": "a measured one from the Crystallography Open Database"}, "values": {"sites": {"Dy": {"Vzz_1e21_V_per_m2": null}, "Ru": {"Vzz_1e21_V_per_m2": -6.75, "asymmetry": 0.78, "isotope": "101Ru", "quadrupole_coupling_size_MHz": 75.1, "highest_NQR_line_MHz": 20.6}, "B": {"Vzz_1e21_V_per_m2": -0.17, "asymmetry": 0.0, "Vzz_axis": "along c", "isotope": "11B", "quadrupole_coupling_size_MHz": 0.166, "highest_NQR_line_MHz": 0.083}}}, "ground_state": {"method": "r²SCAN", "program": "our DFT code", "energy_above_hull_meV_per_atom": 0, "magnetic_order_without_4f_moments": "none"}, "notes_on_the_results": {"notes": ["In 10²¹ V/m², Vzz comes out as +22.5 (asymmetry 0.00) at Dy. That isn't given as a value, since the 4f electrons are frozen as a round shell, which leaves out their own gradient.", "By Löwdin's projections, B's p orbital along the axis of Vzz holds 0.84 electrons, and the two across it 0.84 each on average. These counts move charge from anions to cations, so they compare only between sites with like neighbours, and to about 0.03 electron. In our tests an imbalance of under 0.2 electron followed the gradient poorly.", "At Ru, a coarser mesh of k-points may change the gradient by up to a quarter, or by 0.04 × 10²¹ V/m² where it is small."]}, "run_times": {"this_property": ["Our DFT code, r²SCAN single point with electric field gradients, 2 runs (6 atoms): 15 s (3,024 k-points) and 27 s (6,075 k-points) on 4 vCPUs (AMD EPYC).", "Our DFT code, r²SCAN single point (6 atoms, 1,296 k-points): 9 s on 4 vCPUs (AMD EPYC).", "Together these used 3.4 vCPU-minutes."]}}